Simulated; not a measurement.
{"formula": "VW2Ir9", "space_group": "P4/mmm", "property": "plasma frequency and Fermi velocity", "method": {"name": "r²SCAN", "program": "The DFT code and BoltzTraP2 26.3.1", "known_error": "In our tests on 28 metals, its plasma frequencies missed the measured ones by 13% in the median and were mostly too high, most of all in the magnets Fe and FeSn, at 1.7 and 2.6 times the measured."}, "notes": ["BoltzTraP2 interpolated the bands from 5325 irreducible k-points. The sums over the Fermi surface are at 300 K, without spin–orbit coupling. The plasma frequency is Drude's, unscreened. All electrons are taken to have one mean free path λ, which isn't calculated. Correlations that make electrons heavier are left out.", "These are the figures of the magnetic order that is given, and can change much with that order.", "The remaining notes are on the crystal's structure and ground state.", "r²SCAN can give a metal moments that are too large, or that the real one lacks, and can choose the wrong order."], "caution": "The crystal's structure or ground state is in some doubt; see the notes after the results.", "structure": {"cell": {"a": 3.853, "c": 11.563}, "sites": [["V", "1a", 0, 0, 0], ["W", "2g", 0, 0, 0.3291], ["Ir", "1c", 0.5, 0.5, 0], ["Ir", "2e", 0, 0.5, 0.5], ["Ir", "2h", 0.5, 0.5, 0.3335], ["Ir", "4i", 0, 0.5, 0.1668]], "relaxed_in": "r²SCAN", "starting_structure": "a calculated one from the Alexandria database"}, "values": {"plasma_frequency_eV": 5.13, "rms_fermi_velocity_1e5_m_per_s": 5.2, "resistivity_times_mean_free_path_1e-16_ohm_m2": 10.7, "lowest_plasma_frequency_eV": 4.67, "highest_plasma_frequency_eV": 5.35, "resistivity_times_mean_free_path_along_best_axis_1e-16_ohm_m2": 9.99, "resistivity_times_mean_free_path_along_worst_axis_1e-16_ohm_m2": 12.6, "spin_polarisation_of_current_percent": -2}, "ground_state": {"method": "r²SCAN", "program": "dft", "energy_above_hull_meV_per_atom": 45, "magnetic_order": "ferromagnetic", "kind_of_order_is_decided_in_this_method": false}, "notes_on_the_results": {"notes": ["The plasma frequency is 5.35 eV in the ab plane and 4.67 along c, with a root mean square of 5.13.", "The resistivity times λ is 9.99 × 10⁻¹⁶ Ω m² in the ab plane and 12.6 along c, with a harmonic mean of 10.7.", "The mean plasma frequency is 3.59 eV for the majority spin and 3.67 eV for the minority spin, which add in squares. In these sums the two spins have 0.34 and 0.19 states per eV and atom, with root-mean-square velocities of 4.53 and 6.25 × 10⁵ m/s. With one relaxation time, the current's spin polarisation is 2%, in favour of the minority spin.", "The remaining notes are on the crystal's structure and ground state.", "The magnetic order is undecided, since the lowest states are too close to rank with confidence."]}, "run_times": {"this_property": ["r²SCAN single point with band energies, 28 runs (12 atoms, 648 k-points, spin-polarised): from 18 s (bands at 389 k-points) to 78 s (bands at 410 k-points) on 16 vCPUs, summing to 20 min.", "BoltzTraP2, band interpolation and Boltzmann transport, 5 runs (12 atoms): from 13 s (30 bands, 56 irreducible k-points) to 47 s (34 bands, 1,944 irreducible k-points) on 4 vCPUs (AMD EPYC), summing to 1.8 min.", "BoltzTraP2, band interpolation and Boltzmann transport (12 atoms, 34 bands, 5,325 irreducible k-points): 2.6 min on 32 vCPUs (Intel Xeon).", "Together these used 6.8 vCPU-hours."]}}